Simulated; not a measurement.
{"formula": "C6H10Br4FeN2", "space_group": "P2_1/m", "property": "relaxed structure and formation energy", "method": {"name": "r²SCAN+rVV10", "program": "dft", "known_error": "On molecular and organic crystals with hydrogen in our tests, none with a Hubbard U, it put 14 formation energies 0.1 eV per atom below their measured enthalpies, and made volumes 5% too small, on average. Its competing phases and elements may have used any of our builds. Put on one zero, their energies agreed within 0.13 meV per atom in nine of ten, but about one magnetic run in fifty ended in another state."}, "notes": ["DFT took every step of the relaxation. No distortion of lower symmetry was looked for, except any that an order of spins or orbitals brings, so the crystal may be unstable against one.", "The hull is built from a list of measured and predicted phases of these elements, in the same method. Most of those were relaxed by a learned potential and then loosely by DFT, which in a few left the potential's cell as it was.", "In our tests the cohesive energies of 22 transition metals missed by 0.4 eV per atom on average, and a compound carries its elements' errors in proportion.", "The formation energy leaves out zero-point energy, which matters with so much hydrogen, and in our tests those of compounds rich in N–H bonds lay 0.06 to 0.19 eV per atom below their measured enthalpies.", "The cohesive energy is relative to free atoms, and not to free molecules.", "An organic compound can lie far above the hull and still keep, since its bonds change only over high barriers.", "The groups are judged by their atoms' distances, and leave out bonds to metals.", "A label such as H1 counts that element's sites, in the structure's order.", "Another structure of this formula may hold other molecules, as an isomer does, and then isn't a form of the same compound.", "Its gap is called direct or indirect in the zone of the magnetic cell, which is twice as large as the crystal's primitive cell and folds its bands.", "Without a U, the gap in r²SCAN+rVV10 of a compound with moments on an open d shell can be several times too narrow.", "r²SCAN+rVV10 can choose the wrong magnetic order, or give one to a crystal that really has none."], "values": {"formation_energy_eV_per_atom": -0.269, "energy_above_hull_meV_per_atom": 163, "cohesive_energy_eV_per_atom": 4.18, "band_gap_eV": 0.13, "gap_is_direct": true, "least_direct_gap_eV": 0.13, "density_g_per_cm3": 2.66, "volume_Å3_per_atom": 13.17, "magnetic_order": "antiferromagnetic", "kind_of_order_is_decided_in_this_method": true, "net_moment_μB_per_formula_unit": 0.0, "covalent_groups_of_non_metals_per_formula_unit": {"C6H10N2": 1}, "dimensions_of_bonding": 0, "is_polar": false, "nearest_neighbours_Å": {"N–H": 1.02, "H–C": 1.08, "C–C": 1.36, "Fe–Br": 2.34}, "neighbours": {"N": "1 H at 1.02 Å and 2 C at 1.36 and 1.37 Å (C–N–C 122°)", "H1, H2, H3 and H5": "1 C at 1.08 to 1.09 Å", "H4": "1 N at 1.02 Å, facing 1 Br at 2.92 Å (N–H···Br 125°)", "Fe": "4 Br (1 at 2.34, 1 at 2.35 and 2 at 2.38 Å) [FeBr₄ tetrahedron, angles 106 to 112°]", "C1": "2 C at 1.36 and 1.48 Å and 1 N at 1.37 Å", "C2": "3 H at 1.09 Å and 1 C at 1.48 Å", "C3": "1 H at 1.08 Å, 1 N at 1.36 Å and 1 C at 1.36 Å (N–C–C 120°)", "Br1, Br2 and Br3": "1 Fe at 2.34 to 2.38 Å"}, "lowest_mixture_of_other_formulas": [{"formula": "NH4Br", "space_group": "P-43m", "share_of_atoms": 0.522, "formation_energy_eV_per_atom": -0.6, "structure_is_from": "the Materials Project"}, {"formula": "C", "share_of_atoms": 0.239}, {"formula": "FeBr2", "space_group": "P-3m1", "share_of_atoms": 0.13, "formation_energy_eV_per_atom": -0.7, "structure_is_from": "the Materials Project"}, {"formula": "CH4", "space_group": "I-43m", "share_of_atoms": 0.109, "formation_energy_eV_per_atom": -0.258, "structure_is_from": "the Materials Project"}], "energy_above_that_mixture_meV_per_atom": 163}, "measured": ["The calculation began from the structure of COD 2213834 (Al-Far and Ali, Acta Crystallographica E, 2007, doi:10.1107/S1600536807023070).", "Measured: volume 14.25 Å³/atom (294 K, diffraction)."], "structure": {"cell": {"a": 6.499, "b": 13.964, "c": 6.681, "beta": 91.95}, "sites": [["N", "4f", 0.1449, 0.016, 0.1442], ["H", "4f", 0.0448, 0.1744, 0.3486], ["H", "4f", 0.2259, 0.6545, 0.6736], ["H", "4f", 0.0658, 0.5785, 0.5243], ["H", "4f", 0.2553, 0.0272, 0.2533], ["H", "4f", 0.3384, 0.5751, 0.9875], ["Fe", "2e", 0.308, 0.25, 0.7955], ["C", "4f", 0.043, 0.5586, 0.8389], ["C", "4f", 0.0758, 0.6201, 0.6631], ["C", "4f", 0.1881, 0.5422, 0.9873], ["Br", "2e", 0.4257, 0.25, 0.1326], ["Br", "2e", 0.9479, 0.25, 0.8033], ["Br", "4f", 0.4203, 0.1086, 0.6323]], "relaxed_in": "r²SCAN+rVV10", "before_relaxation": {"source": "a measured one from the Crystallography Open Database", "space_group": "P2_1/m", "cell": {"a": 6.659, "b": 14.352, "c": 6.858, "beta": 90.92}, "sites": [["N", "4f", 0.1395, 0.0121, 0.1346], ["H", "4f", 0.0154, 0.1219, 0.4042], ["H", "4f", 0.1327, 0.6772, 0.7331], ["H", "4f", 0.2088, 0.5898, 0.6186], ["H", "4f", 0.2302, 0.021, 0.2234], ["H", "4f", 0.3063, 0.5752, 0.9775], ["Fe", "2e", 0.3102, 0.25, 0.7798], ["C", "4f", 0.0424, 0.557, 0.847], ["C", "4f", 0.0967, 0.6165, 0.6849], ["C", "4f", 0.1828, 0.5452, 0.9843], ["Br", "2e", 0.4237, 0.25, 0.1036], ["Br", "2e", 0.962, 0.25, 0.7694], ["Br", "4f", 0.4251, 0.1162, 0.6232]]}}, "notes_on_the_results": {"notes": ["Its volume ends 8% smaller than in the measured structure from which it began. The calculation leaves out thermal and zero-point expansion.", "The strongest bonds, judged by their lengths, form separate C₆H₁₀N₂ and FeBr₄ groups, and the shortest contact between those is H–H at 2.11 Å. That joins two of one kind of part, and not parts of different kinds. Between atoms other than H it is C–Br at 3.35 Å.", "The formation energy is relative to N₂ molecules, H₂ molecules, ferromagnetic bcc Fe, graphite and solid Br₂.", "Another structure of this formula, in space group P2_1/m too, lies 1 meV per atom above the crystal, which counts as a tie, and has nearly the same volume."]}, "run_times": {"relaxation_and_ground_state": ["The learned potential PET-OMat, first guess at the structure, which DFT may not use (46 atoms): 43 s on 4 vCPUs (AMD EPYC).", "r²SCAN+rVV10 single point, 44 runs: from 9 s (46 atoms, 12 k-points, spin-polarised) to 37 s (46 atoms, 48 k-points, spin-polarised, light settings) on 16 vCPUs, summing to 18 min.", "r²SCAN+rVV10 relaxation, 15 runs (spin-polarised): from 37 s (46 atoms, 64 k-points, 2 steps) to 4.8 min (92 atoms, 32 k-points, 10 steps) on 16 vCPUs, summing to 28 min.", "r²SCAN+rVV10 single point with band energies, 2 runs (92 atoms, 84 k-points, spin-polarised): 97 s (bands at 26 k-points) and 2.5 min (bands at 76 k-points) on 16 vCPUs (AMD EPYC).", "Together these used 13 vCPU-hours."]}}